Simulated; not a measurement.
{"formula": "LiRh2Be2", "space_group": "P4/mbm", "property": "Bader charges", "method": {"name": "r²SCAN, with Bader's analysis of the density", "program": "our DFT code", "known_error": "In our tests on over 100 crystals, our DFT code's and VASP's mean charges of an element differed by 0.01 e in the median, and by about 0.3 e at most, in perchlorates, where our DFT code's match a calculation with all the electrons."}, "notes": ["A Bader charge is not an oxidation state: in a salt it's usually smaller, and in an alloy it also counts how the atoms share the space.", "Our own script averages the atoms' charges, and gives any maximum of the density on a bond between two like atoms of a non-metal or metalloid to those atoms.", "Electrons between the atoms, as in an electride, count as an atom's unless the density has a maximum there."], "values": {"mean_charges_e": {"Li": 0.84, "Rh": -1.92, "Be": 1.5}, "mean_basin_volumes_Å3": {"Li": 2.9, "Rh": 23.1, "Be": 2.4}}, "structure": {"cell": {"a": 6.08, "c": 2.913}, "sites": [["Li", "2a", 0, 0, 0], ["Rh", "4h", 0.1684, 0.6684, 0.5], ["Be", "4g", 0.374, 0.874, 0]], "relaxed_in": "r²SCAN", "starting_structure": "a calculated one from the Open Quantum Materials Database"}, "ground_state": {"method": "r²SCAN", "program": "our DFT code", "energy_above_hull_meV_per_atom": 0, "magnetic_order": "none"}, "run_times": {"this_property": ["Our DFT code, r²SCAN single point with Bader charges (10 atoms, 792 k-points): 29 s on 4 vCPUs (Intel Xeon)."]}}